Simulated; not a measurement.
{"formula": "PrNi4Cd", "space_group": "F-43m", "property": "magnetic moments under pressure", "method": {"name": "r²SCAN, from cells of slightly less and more volume with the shape and atoms relaxed, at 0 K", "program": "our DFT code", "known_error": "In our tests of r²SCAN on three strongly magnetic metals, the net moment's fall with pressure was within 12% of the measured one in two of them, but three times too small in YFe₂, and in 29 crystals whose d ln m/d ln V was 1 or more, another meta-GGA found no magnetic order in half, and typically differed by a factor of two in the rest; none of those tests used our PAW files with 4f in the core."}, "notes": ["The remaining notes are on the crystal's structure and ground state.", "Pr is calculated as trivalent, with its 4f electrons held in the core, so their moment and levels are left out. Its PAW file is pslibrary's, regenerated with an added f projector that was set by agreement with VASP."], "caution": "The crystal's structure or ground state is in some doubt; see the notes after the results.", "values": {"log_moment_slope_with_log_volume": 2.05, "hydrostatic_bulk_modulus_GPa": 133}, "structure": {"cell": {"a": 7.092}, "sites": [["Pr", "4a", 0, 0, 0], ["Ni", "16e", 0.6232, 0.6232, 0.6232], ["Cd", "4c", 0.25, 0.25, 0.25]], "relaxed_in": "r²SCAN", "starting_structure": "a calculated one from the Materials Project"}, "ground_state": {"method": "r²SCAN", "program": "our DFT code", "energy_above_hull_meV_per_atom": 12, "magnetic_order_without_4f_moments": "ferromagnetic"}, "notes_on_the_results": {"notes": ["With 2% less and more volume (steps of 0.02 in ln V), and the shape and atoms relaxed, in the same magnetic order, the pressure changes by +2.78 and −2.53 GPa, which is a bulk modulus of 133 GPa.", "The integral of the spin density's size, which is 0.21 μB per atom, changes by −4.16% when squeezed and by +4.02% when stretched, so d ln m/d ln V is 2.05. The net moment changes by −0.019 and +0.018 μB per formula unit.", "The remaining notes are on the crystal's structure and ground state.", "DFT often gives a metal weak moments, outside its 4f shells, that the real one lacks, so this one's may not be real."]}, "run_times": {"this_property": ["Our DFT code, r²SCAN relaxation in a fixed cell, 3 runs (6 atoms, 1,024 k-points, spin-polarised, 3 steps): 13 to 17 s each on 16 vCPUs (AMD EPYC), summing to 44 s."]}}